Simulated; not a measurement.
{"formula": "SrCoZnP", "space_group": "P4/nmm", "property": "magnetic moments under pressure", "method": {"name": "r²SCAN+rVV10, from cells of slightly less and more volume with the shape and atoms relaxed, at 0 K", "program": "dft", "known_error": "In our tests of r²SCAN on three strongly magnetic metals, the net moment's fall with pressure was within 12% of the measured one in two of them, but three times too small in YFe₂, and in 29 crystals whose d ln m/d ln V was 1 or more, another meta-GGA found no magnetic order in half, and typically differed by a factor of two in the rest."}, "notes": ["The remaining notes are on the crystal's structure and ground state.", "r²SCAN puts the magnetic metals Cr, Fe and Co too low in energy beside many of their compounds, so one that has been made can seem unstable, most of all where that element is among its competing phases.", "r²SCAN+rVV10 can give a metal moments that are too large, or that the real one lacks, and can choose the wrong order."], "caution": "The crystal's structure or ground state is in some doubt; see the notes after the results.", "structure": {"origin_choice": 2, "cell": {"a": 3.767, "c": 11.125}, "sites": [["Sr", "2c", 0.25, 0.25, 0.2434], ["Co", "2a", 0.75, 0.25, 0], ["Zn", "2b", 0.75, 0.25, 0.5], ["P", "2c", 0.25, 0.25, 0.8978]], "relaxed_in": "r²SCAN+rVV10", "starting_structure": "a calculated one from the Alexandria database"}, "values": {"log_moment_slope_with_log_volume": 2.25, "hydrostatic_bulk_modulus_GPa": 59.4}, "ground_state": {"method": "r²SCAN+rVV10", "program": "dft", "energy_above_hull_meV_per_atom": 142, "magnetic_order": "ferromagnetic", "kind_of_order_is_decided_in_this_method": false}, "notes_on_the_results": {"notes": ["With 2% less and more volume (steps of 0.02 in ln V), and the shape and atoms relaxed, in the same magnetic order, the pressure changes by +1.24 and −1.13 GPa, which is a bulk modulus of 59.4 GPa. Each 1% of volume changes a by 0.32% and c by 0.36%.", "The integral of the spin density's size, which is 0.16 μB per atom, changes by −4.50% when squeezed and by +4.49% when stretched, so d ln m/d ln V is 2.25. The net moment changes by −0.021 and +0.022 μB per formula unit.", "The remaining notes are on the crystal's structure and ground state.", "The magnetic order is undecided, since the lowest states are too close to rank with confidence."]}, "run_times": {"this_property": ["r²SCAN+rVV10 relaxation in a fixed cell, 5 runs (8 atoms, 588 k-points, spin-polarised): from 11 s (3 steps) to 23 s (4 steps) on 16 vCPUs (AMD EPYC), summing to 85 s."]}}